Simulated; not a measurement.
{"formula": "CaVO3", "space_group": "P-1", "property": "lattice thermal conductivity", "of": {"temperature_K": 300}, "method": {"name": "harmonic phonons by finite displacements in r²SCAN+U", "program": "Our DFT code for the forces and phonopy 4.13 for the interpolation, with our own scripts for the force constants and sums", "known_error": "In our tests of r²SCAN, 11 of 136 crystals with a measured structure had an imaginary mode, and in 7 crystals whose lowest mode was at 20i to 73i cm⁻¹, VASP's lay within 9 cm⁻¹ of it."}, "notes": ["Wavevectors q are in the reciprocal axes of the conventional cell.", "The remaining notes are on the crystal's structure and ground state.", "r²SCAN+U can choose the wrong magnetic order, or give one to a crystal that really has none.", "A U can give moments to a compound with one d electron that really has none, as it does the metal SrVO₃, and VO₂, whose ions really pair."], "caution": "Some of these results are doubtful; see the notes after them.", "structure": {"cell": {"a": 5.226, "b": 5.306, "c": 5.38, "alpha": 119.33, "beta": 119.14, "gamma": 90.13}, "sites": [["Ca", "2i", 0.2472, 0.7602, 0.5033], ["V", "1a", 0, 0, 0], ["V", "1e", 0.5, 0.5, 0], ["O", "2i", 0.2311, 0.2106, 0.4999], ["O", "2i", 0.2317, 0.3303, 0.048], ["O", "2i", 0.2857, 0.7992, 0.9842]], "relaxed_in": "r²SCAN+U (U = 1 eV on V)", "starting_structure": "a calculated one from the Alexandria database"}, "values": {"conductivity_W_per_m_K": null}, "ground_state": {"method": "r²SCAN+U", "program": "our DFT code", "energy_above_hull_meV_per_atom": 11, "magnetic_order": "antiferromagnetic"}, "notes_on_the_results": {"notes": ["No conductivity was calculated, since the Boltzmann equation needs every phonon to be real.", "With so small a gap the electrons are smeared by 0.15 eV, as a metal's are, which can put some of them across it.", "There are imaginary modes at 1 of the 8 wavevectors that were calculated. The lowest calculated mode is 75i cm⁻¹ at q = (1/2, 1/2, 1/2). It has 66% of its kinetic energy on O and 34% on Ca. O moves furthest. So the crystal would distort at 0 K, unless zero-point motion prevents it. Heat can make such a structure stable, which harmonic phonons can't show.", "The remaining notes are on the crystal's structure and ground state.", "The crystal lies 11 meV per atom above another structure of this formula, one from the Materials Project in space group P2_1/c."]}, "run_times": {"this_property": ["Our DFT code, r²SCAN+U single point, 151 runs (spin-polarised): from 44 s (20 atoms, 320 k-points) to 6.3 min (40 atoms, 160 k-points) on 16 vCPUs, summing to 7.0 h.", "phonopy, phonon spectrum and thermal properties from given force constants (10 atoms): 2 s on 4 vCPUs (Intel Xeon).", "phonopy, phonon density of states from given force constants (10 atoms): 2 s on 4 vCPUs (Intel Xeon).", "Together these used 112 vCPU-hours."]}}